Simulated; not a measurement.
{"material": "amorphous Ni₄₈B₂₉P₂₃", "nominal_atomic_percent": {"B": 29.0, "Ni": 48.0, "P": 23.0}, "how_its_cells_were_made": "The learned potential PET-MAD-S 1.6 cooled 6 melts of about 100 atoms (starting temperature 1900 to 2100 K) at 54 to 58 K/ps, with its pressure corrected to DFT's, to 45% of their starting temperature, and then to 300 K in a few ps. VASP, in r²SCAN at one k-point, without spin, then relaxed each glass's atoms and volume at 0 K. So fast a quench leaves more disorder than a real glass has, and the composition may really crystallise or unmix.", "cell": "Number 2 of 6. One cell's values scatter about the glass's.", "atoms_in_the_cell": {"B": 29, "Ni": 48, "P": 23}, "structure": {"method": "A learned potential's quench, relaxed in r²SCAN by VASP.", "cubic_cell_side_angstrom": 10.186, "positions_angstrom": {"B": [[5.93, 3.65, 7.76], [0.1, 6.96, 6.01], [6.57, 3.92, 5.66], [7.11, 4.5, 8.99], [9.22, 4.6, 0.82], [5.62, 6.49, 3.05], [6.57, 5.86, 1.7], [8.6, 9.21, 9.89], [1.69, 0.36, 8.28], [7.76, 0.5, 9.59], [8.85, 5.68, 6.22], [6.9, 8.1, 3.96], [8.05, 3.61, 10.19], [7.47, 2.05, 3.28], [4.6, 9.95, 6.55], [5.87, 9.43, 7.52], [8.36, 8.71, 1.39], [10.13, 3.01, 7.8], [7.14, 0.92, 4.63], [8.71, 3.88, 8.46], [7.28, 5.51, 5.49], [7.72, 9.44, 4.71], [8.31, 4.03, 5.48], [1.47, 7.02, 7.35], [7.58, 5.13, 0.52], [6.1, 6.6, 4.76], [7.11, 9.62, 0.66], [5.13, 3.03, 6.22], [9.45, 4.21, 6.83]], "Ni": [[10.02, 5.98, 7.79], [9.85, 0.63, 9.91], [3.91, 2.79, 0.95], [6.7, 7.96, 1.95], [2.97, 2.78, 3.2], [5.73, 0.92, 0.33], [5.35, 5.43, 8.69], [4.07, 6.49, 4.53], [9.89, 2.54, 5.74], [7.24, 2.25, 6.37], [7.45, 4.0, 2.23], [0.04, 4.39, 2.47], [6.83, 6.82, 9.98], [3.7, 1.47, 5.72], [1.12, 0.49, 5.53], [5.28, 1.49, 7.65], [1.06, 7.39, 9.37], [7.92, 1.82, 1.02], [1.05, 5.01, 0.33], [3.36, 0.21, 0.65], [7.55, 6.21, 7.76], [8.98, 6.55, 1.26], [0.65, 1.9, 3.28], [4.79, 8.49, 3.35], [3.72, 7.7, 7.14], [5.81, 8.39, 5.71], [3.53, 3.97, 5.21], [1.72, 8.2, 5.75], [5.63, 2.56, 4.31], [7.17, 2.45, 8.85], [7.64, 6.18, 3.47], [4.61, 0.74, 2.71], [4.97, 4.58, 2.3], [8.21, 7.46, 5.55], [0.08, 8.75, 1.01], [7.56, 0.03, 2.71], [4.72, 6.83, 1.18], [8.96, 8.27, 3.25], [1.38, 4.22, 6.61], [1.93, 1.8, 9.8], [8.73, 0.32, 6.1], [5.4, 5.38, 6.28], [3.84, 3.62, 7.72], [1.59, 6.54, 2.31], [1.6, 6.01, 4.71], [9.97, 3.08, 9.92], [2.53, 5.67, 8.54], [0.99, 9.43, 3.35]], "P": [[7.31, 0.45, 7.72], [4.16, 4.86, 0.15], [8.98, 7.4, 9.31], [5.87, 2.47, 2.03], [5.79, 7.63, 8.14], [2.67, 6.6, 0.43], [2.46, 0.62, 2.63], [9.89, 8.91, 5.2], [1.61, 3.68, 8.72], [1.64, 9.5, 9.86], [8.97, 3.19, 3.8], [4.01, 1.75, 9.27], [1.84, 2.54, 5.14], [5.27, 0.16, 4.68], [1.55, 3.0, 1.46], [9.91, 6.3, 3.45], [3.15, 5.7, 6.46], [5.01, 9.1, 1.18], [2.64, 8.02, 3.64], [3.01, 4.99, 3.23], [2.71, 9.84, 6.8], [10.16, 1.03, 7.63], [9.61, 0.52, 1.99]]}}, "density": {"method": "The volume that VASP's r²SCAN gave after the learned potential's quench.", "known_error": "Against 31 measured amorphous metals it was 3% high on average, and its root-mean-square error in a change was 9%.", "g_per_cm3": 6.04}, "resistivity": {"method": "Calculated by the Kubo–Greenwood formula, in r²SCAN without spin, by our plane-wave PAW DFT code, at 500 eV on a shifted 3×3×3 mesh. The formula's delta function is broadened to a half-width of 0.1 eV at 1/e of its height. The conductivity is averaged over the axes. The structure is VASP's relaxed one, with no thermal motion, so the temperature enters only by the Fermi function. Spin–orbit coupling, localisation beyond the cell, and a real sample's impurities, voids and surfaces are left out.", "known_error": "Our check covered only alloys that are at least half metal, which this isn't. One paper's six films of Ta, W or Mo, with over half Si and N, came out at 0.4 to 1.1 of their measured values.", "cautions": ["Some of these results are doubtful; see the notes after them."], "at_300_k_microohm_cm": 218.0, "at_other_broadenings_microohm_cm": {"0.05 eV": 270.0, "0.2 eV": 201.0, "0.4 eV": 200.0}, "notes_on_the_results": {"cautions": ["Halving or doubling the broadening changes it by over a fifth, so it isn't converged."]}}, "density_of_states": {"method": "Our sums over the same levels, in r²SCAN without spin, by our plane-wave PAW DFT code, each broadened by exp(−x²/s²) with s = 0.15 eV, and counting both spins.", "known_error": "It wasn't checked against measurements. A measured Sommerfeld coefficient is larger than the bare one, by the electrons' coupling to vibrations and spins.", "at_the_fermi_level_per_ev_and_atom": 0.37}, "run_times": ["r²SCAN ground state and Kubo–Greenwood sums in our DFT code (100 atoms): 131 s on 16 vCPUs (AMD EPYC)."]}